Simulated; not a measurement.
{"formula": "Ni4Ir3Zn", "space_group": "C2/m", "property": "orbital make-up of the electronic states", "method": {"name": "r²SCAN, with Löwdin's projections of the states", "program": "our DFT code", "known_error": "In our tests on 61 crystals, our DFT code and VASP agreed within 0.05 eV on a centre and 1 point on a share nine times in ten, but another choice of orbitals often changes a share by 10 to 60% of itself, and typically moves a centre by 0.1 eV, or by 0.3 for an early metal's d and 0.7 for a metal's p."}, "notes": ["Our DFT code projects the states on free atoms' orbitals, made orthogonal by Löwdin's method, and our own script averages over energy, so counts and shares are approximate.", "A shell's centre is the mean energy of the middle 80% of its filled states, over all its element's atoms, and its marks are the means around their 10% and 90% points. Its count includes its share of the bonds, so a formally empty shell has one too.", "In our tests against measurement (in arXiv:1505.05245 and arXiv:2007.11150), r²SCAN put the d states of Zn and Cd 1.6 to 3.2 eV too high.", "Energies are from the Fermi level, and states are counted down to −12 eV, or −17 for Zn 3d. A shell may have gaps between its marks, so its centre is a mean and needn't be a level. Weight in a distant band can pull a mark far out, and the centre too.", "Densities of states are of both spins, and are converged to about 5%, except beside narrow peaks and in dips. Those at the Fermi level are averaged over about 0.1 eV, so beside a steep edge they take in its tail.", "The rest of the states lies in shells that aren't named, such as most elements' outer s, or in no orbital, as between the atoms. Most metals' empty p shells aren't projected on, so their neighbours' counts and shares take in part of that weight.", "These states are calculated without spin–orbit coupling, which would split Ir 5d.", "The remaining notes are on the crystal's structure and ground state.", "r²SCAN can give a metal moments that are too large, or that the real one lacks, and can choose the wrong order."], "caution": "The crystal's structure or ground state is in some doubt; see the notes after the results.", "structure": {"cell": {"a": 17.033, "b": 2.656, "c": 4.413, "beta": 94.62}, "sites": [["Ni", "4i", 0.1296, 0, 0.3802], ["Ni", "4i", 0.2511, 0, 0.7442], ["Ir", "2a", 0, 0, 0], ["Ir", "4i", 0.3699, 0, 0.1198], ["Zn", "2d", 0, 0.5, 0.5]], "relaxed_in": "r²SCAN", "starting_structure": "a calculated one from the Alexandria database"}, "values": {"filled_shells": {"Ni 3d": {"electrons_per_atom": 8.8, "centre_eV": -2.15, "lower_mark_eV": -4.2, "upper_mark_eV": -0.7}, "Ir 5d": {"electrons_per_atom": 8.0, "centre_eV": -3.52, "lower_mark_eV": -6.2, "upper_mark_eV": -0.7}, "Zn 3d": {"electrons_per_atom": 10.0, "centre_eV": -7.52, "lower_mark_eV": -8.0, "upper_mark_eV": -6.2}}, "states_at_the_fermi_level_per_eV_per_atom": 0.88, "mean_states_per_eV_per_atom_in_ranges_from_the_fermi_level": {"−1.5 to 0 eV": 1.5, "−0.3 to 0 eV": 0.96, "0 to 0.3 eV": 0.98, "0 to 1.5 eV": 0.66}, "shares_at_the_fermi_level_percent": {"Ni 3d": 54, "Ir 5d": 38, "the rest": 8}, "states_at_the_fermi_level_per_eV_per_atom_of_its_element": {"Ni 3d": 0.95, "Ir 5d": 0.88, "Zn 3d": 0.017}}, "ground_state": {"method": "r²SCAN", "program": "our DFT code", "energy_above_hull_meV_per_atom": 49, "magnetic_order": "ferromagnetic", "kind_of_order_is_decided_in_this_method": false}, "notes_on_the_results": {"notes": ["Within 1.5 eV of the Fermi level the density of states, per eV and atom and averaged over about 0.1 eV, is highest (2.05) at −1.35 eV. Within 1.5 eV of the Fermi level it is lowest (0.40) at the upper end of that range.", "The remaining notes are on the crystal's structure and ground state.", "The magnetic order is undecided, since the lowest states are too close to rank with confidence."]}, "run_times": {"this_property": ["Our DFT code, r²SCAN single point with density of states (8 atoms, 1,352 k-points, 9,375-point k-mesh for the density of states, spin-polarised): 5.8 min on 16 vCPUs (Intel Xeon)."]}}